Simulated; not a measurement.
{"formula": "Ac2CuAlO6", "space_group": "P4/mmm", "property": "refractive index and optical absorption", "method": {"name": "r²SCAN by independent particles, moved to HSE06's gap, without excitons, local fields, phonons or spin–orbit coupling", "program": "dft", "known_error": "We have no test on magnets, and in our tests on 54 other crystals with direct gaps over 1.2 eV, it missed the refractive index measured below the gap by 3% on average."}, "notes": ["The onsets share the error of HSE06's gap. In our tests on nine magnetic oxides of copper, HSE06's gap was always wider than the measured one, by 1.4 eV on average.", "The remaining notes are on the crystal's structure and ground state.", "r²SCAN can choose the wrong magnetic order, or give one to a crystal that really has none."], "caution": "Some of these results are doubtful; see the notes after them.", "structure": {"cell": {"a": 3.892, "c": 7.772}, "sites": [["Cu", "1a", 0, 0, 0], ["Al", "1b", 0, 0, 0.5], ["Ac", "2h", 0.5, 0.5, 0.2483], ["O", "2e", 0, 0.5, 0.5], ["O", "2f", 0, 0.5, 0], ["O", "2g", 0, 0, 0.2551]], "relaxed_in": "r²SCAN", "starting_structure": "a calculated one from the Alexandria database"}, "values": {"refractive_index_at_long_wavelengths": 2.59, "electronic_permittivity": 6.71, "refractive_index_at_589_nm": 3.37, "refractive_index_at_589_nm_by_polarisation": {"across c": 3.71, "along c": 2.54}, "birefringence_at_long_wavelengths": 0.428, "birefringence_at_589_nm": 1.176, "abbe_number": null, "onset_of_direct_absorption_at_1_per_μm_eV": 2.27, "onset_above_band_gap_eV": 0.33, "onset_of_direct_absorption_at_10_per_μm_eV": 2.32, "direct_absorption_at_589_nm_per_μm": 0, "efficiency_of_an_ideal_solar_cell_0.5_μm_thick_by_direct_absorption_percent": 14.2}, "ground_state": {"method": "r²SCAN", "program": "dft", "energy_above_hull_meV_per_atom": 17, "magnetic_order": "antiferromagnetic"}, "notes_on_the_results": {"notes": ["Every transition is moved up by 1.39 eV, which makes the least direct gap 2.27 eV, as in HSE06. The band gap in HSE06 is 1.94 eV, and without phonons nothing is absorbed between the two.", "The transition across r²SCAN's least direct gap is weak: its Kane energy 2|p|²/m is 0.50 eV, as a mean over polarisations (0.74 across c and 0.00 along c). The first transition at that point whose mean Kane energy is 1 eV or more lies 0.10 eV higher. But absorption is strong just above that gap, so the transition across the least direct gap doesn't describe the edge.", "Some polarisation reaches 1 per μm at 2.27 eV, and at 2.47 eV all of them do, a spread of 0.21 eV. By axis, it is first reached at 2.27 eV across c and 2.47 eV along c.", "Up to 9 eV, the mean ε₂, smoothed by 0.1 eV, has a peak of 16 at 2.6 eV.", "The mean index rises by 1.3351 from 656 to 486 nm, for an Abbe number of 1.8, which doesn't count, since the crystal absorbs at or near those wavelengths.", "Sunlight (AM1.5G) offers 16.0 mA/cm² above the band gap of 1.94 eV, of which a film 500 nm thick on a mirror, with no reflection at its front, absorbs 9.5 by direct transitions. With only the radiative loss of a perfect absorber with that gap, a film's efficiency would be 14.2%. With so indirect a gap a real film also absorbs with a phonon's help, as silicon does, and could be far more efficient. That is as uncertain as the absorption near the edge.", "The shift exceeds the gap that it corrects, so the strength of the absorption near the edge is uncertain. Where that absorption is strong, the index is uncertain too, even at long wavelengths. In a magnet one shift for all transitions is crude, and those within an ion's own shell, which colour many such crystals, are missing.", "The remaining notes are on the crystal's structure and ground state.", "Without a U, the gap in r²SCAN of a compound with moments on an open d shell can be several times too narrow."]}, "run_times": {"this_property": ["HSE06 single point with band energies (20 atoms, 32 k-points, bands at 5 k-points, spin-polarised): 59 s on 32 vCPUs (Intel Xeon).", "r²SCAN single point with independent-particle optics, 2 runs (20 atoms, 200 k-points, spin-polarised): 48 s (1 k-point for the optics, 74 empty bands) and 11 min (102 empty bands, k·p interpolation between the k-points) on 16 vCPUs (Intel Xeon).", "Together these used 3.6 vCPU-hours."]}}